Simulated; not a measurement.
{"material": "NaNbO₃/PbGeO₃ on PbGeO₃(001)", "family": "junctions of perovskite oxides", "design": {"substrate": "PbGeO3", "face": "001", "first": "NaNbO3", "second": "PbGeO3"}, "junction": "NaNbO₃/PbGeO₃ on PbGeO₃(001)", "structure": "perovskite", "substrate": "PbGeO₃", "face": "(001)", "method": {"program": "dft", "version": "0.2.0 for most permittivities and relaxations of superlattices", "settings": "PAW at 520 eV. Each layer is relaxed in r²SCAN as a strained bulk crystal. Its band edges are those of a dielectric-dependent hybrid, which is PBE0 with its share of exact exchange set once to the inverse of the layer's electronic permittivity in r²SCAN. r²SCAN adds the shifts from a finer k-mesh and from spin–orbit coupling. The potentials at the atoms of an r²SCAN superlattice line up the two layers, whose middles are held while the interfaces relax, and the barriers are the mean of its two interfaces'."}, "check_against_measurements": {"summary": "The barrier for holes was compared with five measured junctions (Schafranek et al., 2011; Treske et al., 2015; Baniecki et al., 2017; Kim et al., 2019; Hoffmann et al., 2026), which are too few for a verdict. Two of the five are photoemission values that their authors think 0.3 and 0.4 eV too small, and two more junctions were left out since laboratories disagree. Its mean error was 0.58 eV in a value, more than the measured values' mean size of 0.34 eV, and 0.43 eV in a change between two junctions, which beats predicting no change (0.73 eV) only through one of the five. Two barriers calculated as 1.1 eV were measured as 0.16 and 0.30 eV, and one calculated as −0.54 eV as 0.15 eV. HSE06, which hadn't been chosen beforehand, did better on the same five, with 0.37 eV in a value and 0.16 eV in a change. The barrier for electrons did worse than predicting no change, with a mean error of 1.2 eV on six junctions, whose values were derived from valence offsets and gaps, or from tunnelling fits that their authors call underestimates (Kim et al., 2017 and 2019; Cho et al., 2021). Alloys and the gaps are unchecked.", "properties": {"barrier for holes": {"bar": "missed, with too few cases, an error in a change of 0.43 eV, against a bar of 0.35 and 0.73 for predicting no change, and an error in a value of 0.58 eV, against a bar of 0.17", "least_change_taken_as_resolved": "0.75 eV"}}, "failed": {"barrier for electrons": "an error in a change of 0.83 eV, against a bar of 0.13 and 0.27 for predicting no change"}}, "warnings": "An alloy is one small ordered cell, the interfaces are undoped, and the atoms don't vibrate. Whether a layer could be grown, or would relax its strain, separate or take another structure, is untested. Each bulk layer keeps a centre of inversion, so a ferroelectric is calculated unpolarised. The superlattice's free planes can polarise. In five junctions with a titanate, barring their moves in the plane changed the r²SCAN line-up by up to 0.05 eV. Relaxed in the DFT code's r²SCAN, eleven alloys' lattice constants lay from 0.1% below to 0.8% above the interpolated ones, so an alloy's strains can be out by that much. Two B cations in equal amounts are in rock-salt order, whose gap may be far from a random alloy's. The layers share an AO plane at one interface and a BO₂ plane at the other, and the barriers are the mean of the two. Those planes leave no charge even where the cations' valences differ, so any electron gas is left out.", "definitions": "The barrier for electrons is the second layer's conduction edge less the first's, and that for holes is the first's valence edge less the second's. Of the four methods, the last is the result, and the only one that the check against measurements speaks of. The substrate only sets the lattice in the plane. Strain is positive under tension, against a lattice that in an alloy is interpolated linearly between calculated ones.", "barriers_from_the_first_layer_into_the_second_eV": {"r²SCAN": {"electrons": -1.557, "holes": -0.786}, "HSE06": {"electrons": -1.568, "holes": -0.985}, "dielectric-dependent hybrid": {"electrons": -1.71, "holes": -1.002}, "that hybrid with spin–orbit coupling": {"electrons": -1.712, "holes": -1.003}}, "calculated_alignment": "straddling (type I)", "layers": [{"material": "NaNbO₃", "is_an_ordered_model_of_an_alloy": false, "strains_along_the_cell_vectors_in_the_plane_percent": [-1.11, -1.11], "principal_strains_in_the_plane_percent": [-1.11, -1.11], "strain_along_the_growth_percent": 0.65, "mean_bonds_A": {"Nb–O": 1.978}, "mean_B_O_B_angles_degrees": {"in the plane": 153.3, "across the plane": 158.8}, "electronic_permittivity_r2scan": 5.56, "share_of_exact_exchange": 0.18, "orbitals_of_the_edges_r2scan": {"valence": {"O 2p": 0.995}, "conduction": {"O 2p": 0.021, "Nb 4d": 0.978}}, "gap_eV": {"r²SCAN": 2.499, "HSE06": 3.414, "dielectric-dependent hybrid": 3.564, "that hybrid with spin–orbit coupling": 3.539}, "structure_before_relaxing_A": {"symbols": ["O", "O", "O", "O", "O", "O", "O", "O", "O", "O", "O", "O", "Nb", "Nb", "Nb", "Nb", "Na", "Na", "Na", "Na"], "cell": [[5.431, 0.0, 0.0], [0.0, 5.431, 0.0], [0.0, 0.0, 7.819226]], "positions": [[1.221975, 1.493525, -0.195477], [3.937475, 1.221975, 0.195477], [1.493525, 4.209025, -0.195477], [4.209025, 3.937475, 0.195477], [0.271555, 0.0, 1.954806], [2.443945, 2.7155, 1.954806], [1.221975, 1.493525, 4.10509], [3.937475, 1.221975, 3.714136], [1.493525, 4.209025, 4.10509], [4.209025, 3.937475, 3.714136], [-0.271555, 0.0, 5.864419], [2.987055, 2.7155, 5.864419], [0.0, 0.0, 0.0], [2.7155, 2.7155, 0.0], [0.0, 0.0, 3.909613], [2.7155, 2.7155, 3.909613], [2.7155, 0.0, 1.954806], [0.0, 2.7155, 1.954806], [2.7155, 0.0, 5.864419], [0.0, 2.7155, 5.864419]]}, "structure_after_relaxing_A": {"symbols": ["O", "O", "O", "O", "O", "O", "O", "O", "O", "O", "O", "O", "Nb", "Nb", "Nb", "Nb", "Na", "Na", "Na", "Na"], "cell": [[5.431, 0.0, 0.0], [0.0, 5.431, 0.0], [0.0, 0.0, 7.817747]], "positions": [[1.092567, 1.620244, 7.555717], [3.808067, 1.095256, 0.26203], [1.622933, 4.335744, 7.555717], [4.338433, 3.810756, 0.26203], [0.354854, 0.086498, 1.954437], [2.360646, 2.801998, 1.954437], [1.092567, 1.620244, 4.170904], [3.808067, 1.095256, 3.646843], [1.622933, 4.335744, 4.170904], [4.338433, 3.810756, 3.646843], [5.076146, -0.086498, 5.86331], [3.070354, 2.629002, 5.86331], [0.0, -0.0, 0.0], [2.7155, 2.7155, 0.0], [0.0, -0.0, 3.908873], [2.7155, 2.7155, 3.908873], [2.720025, -0.146551, 1.954437], [-0.004525, 2.568949, 1.954437], [2.710975, 0.146551, 5.86331], [0.004525, 2.862051, 5.86331]]}}, {"material": "PbGeO₃", "is_an_ordered_model_of_an_alloy": false, "strains_along_the_cell_vectors_in_the_plane_percent": [0.0, 0.0], "principal_strains_in_the_plane_percent": [-0.0, -0.0], "strain_along_the_growth_percent": -0.01, "mean_bonds_A": {"Ge–O": 1.92}, "mean_B_O_B_angles_degrees": {"in the plane": 179.7, "across the plane": 179.7}, "electronic_permittivity_r2scan": 6.1, "share_of_exact_exchange": 0.164, "orbitals_of_the_edges_r2scan": {"valence": {"O 2p": 0.606, "Ge 4p": 0.013, "Pb 6s": 0.376}, "conduction": {"O 2s": 0.262, "Ge 4s": 0.735}}, "gap_eV": {"r²SCAN": 0.155, "HSE06": 0.862, "dielectric-dependent hybrid": 0.851, "that hybrid with spin–orbit coupling": 0.824}, "structure_before_relaxing_A": {"symbols": ["O", "O", "O", "O", "O", "O", "O", "O", "O", "O", "O", "O", "Ge", "Ge", "Ge", "Ge", "Pb", "Pb", "Pb", "Pb"], "cell": [[5.431, 0.0, 0.0], [0.0, 5.431, 0.0], [0.0, 0.0, 7.681]], "positions": [[1.221975, 1.493525, -0.192015], [3.937475, 1.221975, 0.192015], [1.493525, 4.209025, -0.192015], [4.209025, 3.937475, 0.192015], [0.271564, 0.0, 1.92025], [2.443936, 2.7155, 1.92025], [1.221975, 1.493525, 4.032515], [3.937475, 1.221975, 3.648485], [1.493525, 4.209025, 4.032515], [4.209025, 3.937475, 3.648485], [-0.271564, 0.0, 5.76075], [2.987064, 2.7155, 5.76075], [0.0, 0.0, 0.0], [2.7155, 2.7155, 0.0], [0.0, 0.0, 3.8405], [2.7155, 2.7155, 3.8405], [2.7155, 0.0, 1.92025], [0.0, 2.7155, 1.92025], [2.7155, 0.0, 5.76075], [0.0, 2.7155, 5.76075]]}, "structure_after_relaxing_A": {"symbols": ["O", "O", "O", "O", "O", "O", "O", "O", "O", "O", "O", "O", "Ge", "Ge", "Ge", "Ge", "Pb", "Pb", "Pb", "Pb"], "cell": [[5.431, 0.0, 0.0], [0.0, 5.431, 0.0], [0.0, 0.0, 7.680374]], "positions": [[1.356601, 1.358948, 7.676482], [4.072101, 1.356552, 0.003892], [1.358899, 4.074448, 7.676482], [4.074399, 4.072052, 0.003892], [0.005403, 0.000157, 1.920093], [2.710097, 2.715657, 1.920093], [1.356601, 1.358948, 3.844079], [4.072101, 1.356552, 3.836295], [1.358899, 4.074448, 3.844079], [4.074399, 4.072052, 3.836295], [5.425597, -0.000157, 5.76028], [2.720903, 2.715343, 5.76028], [-0.0, 0.0, 0.0], [2.7155, 2.7155, 0.0], [-0.0, 0.0, 3.840187], [2.7155, 2.7155, 3.840187], [2.71543, 0.000475, 1.920093], [7e-05, 2.715975, 1.920093], [2.71557, -0.000475, 5.76028], [-7e-05, 2.715025, 5.76028]]}}], "superlattice": {"thicknesses_A": {"NaNbO₃": 21.5, "PbGeO₃": 25.0}, "atoms_held": [1, 3, 6, 8, 11, 14, 17, 20, 23, 26, 29, 31, 34, 36, 39, 42, 45, 48, 51, 53, 56, 59, 63, 66, 70, 73, 76, 79, 82, 85, 89, 92, 95, 98, 102, 105, 108, 111, 115, 118], "structure_before_relaxing_A": {"symbols": ["O", "O", "O", "O", "O", "O", "O", "O", "O", "O", "O", "O", "O", "O", "O", "O", "O", "O", "O", "O", "O", "O", "O", "O", "O", "O", "O", "O", "O", "O", "O", "O", "O", "Nb", "Nb", "Nb", "Nb", "Nb", "Nb", "Nb", "Nb", "Nb", "Nb", "Nb", "Na", "Na", "Na", "Na", "Na", "Na", "Na", "Na", "Na", "Na", "Na", "O", "O", "O", "O", "O", "O", "O", "O", "O", "O", "O", "O", "O", "O", "O", "O", "O", "O", "O", "O", "O", "O", "O", "O", "O", "O", "O", "O", "O", "O", "O", "O", "O", "O", "O", "O", "O", "O", "O", "Ge", "Ge", "Ge", "Ge", "Ge", "Ge", "Ge", "Ge", "Ge", "Ge", "Ge", "Ge", "Ge", "Pb", "Pb", "Pb", "Pb", "Pb", "Pb", "Pb", "Pb", "Pb", "Pb", "Pb", "Pb", "Pb"], "cell": [[5.431, 0.0, 0.0], [0.0, 5.431, 0.0], [0.0, 0.0, 46.46002]], "positions": [[1.092567, 1.620244, 46.19799], [1.092567, 1.620244, 7.555717], [1.092567, 1.620244, 15.373464], [3.808067, 1.095256, 8.079777], [3.808067, 1.095256, 15.897524], [1.622933, 4.335744, 46.19799], [1.622933, 4.335744, 7.555717], [1.622933, 4.335744, 15.373464], [4.338433, 3.810756, 8.079777], [4.338433, 3.810756, 15.897524], [0.354854, 0.086498, 1.954437], [0.354854, 0.086498, 9.772184], [0.354854, 0.086498, 17.589931], [2.360646, 2.801998, 1.954437], [2.360646, 2.801998, 9.772184], [2.360646, 2.801998, 17.589931], [1.092567, 1.620244, 4.170904], [1.092567, 1.620244, 11.988651], [1.092567, 1.620244, 19.806398], [3.808067, 1.095256, 3.646843], [3.808067, 1.095256, 11.46459], [3.808067, 1.095256, 19.282337], [1.622933, 4.335744, 4.170904], [1.622933, 4.335744, 11.988651], [1.622933, 4.335744, 19.806398], [4.338433, 3.810756, 3.646843], [4.338433, 3.810756, 11.46459], [4.338433, 3.810756, 19.282337], [5.076146, 5.344502, 5.86331], [5.076146, 5.344502, 13.681057], [3.070354, 2.629002, 5.86331], [3.070354, 2.629002, 13.681057], [3.070354, 2.629002, 21.498804], [0.0, 0.0, 0.0], [0.0, 0.0, 7.817747], [0.0, 0.0, 15.635494], [2.7155, 2.7155, 7.817747], [2.7155, 2.7155, 15.635494], [0.0, 0.0, 3.908873], [0.0, 0.0, 11.72662], [0.0, 0.0, 19.544367], [2.7155, 2.7155, 3.908873], [2.7155, 2.7155, 11.72662], [2.7155, 2.7155, 19.544367], [2.720025, 5.284449, 1.954437], [2.720025, 5.284449, 9.772184], [2.720025, 5.284449, 17.589931], [5.426475, 2.568949, 1.954437], [5.426475, 2.568949, 9.772184], [5.426475, 2.568949, 17.589931], [2.710975, 0.146551, 5.86331], [2.710975, 0.146551, 13.681057], [0.004525, 2.862051, 5.86331], [0.004525, 2.862051, 13.681057], [0.004525, 2.862051, 21.498804], [1.356601, 1.358948, 23.415006], [1.356601, 1.358948, 31.09538], [1.356601, 1.358948, 38.775754], [4.072101, 1.356552, 23.42279], [4.072101, 1.356552, 31.103164], [4.072101, 1.356552, 38.783538], [4.072101, 1.356552, 0.003892], [1.358899, 4.074448, 23.415006], [1.358899, 4.074448, 31.09538], [1.358899, 4.074448, 38.775754], [4.074399, 4.072052, 23.42279], [4.074399, 4.072052, 31.103164], [4.074399, 4.072052, 38.783538], [4.074399, 4.072052, 0.003892], [0.005403, 0.000157, 25.338991], [0.005403, 0.000157, 33.019365], [0.005403, 0.000157, 40.699739], [2.710097, 2.715657, 25.338991], [2.710097, 2.715657, 33.019365], [2.710097, 2.715657, 40.699739], [1.356601, 1.358948, 27.262977], [1.356601, 1.358948, 34.943351], [1.356601, 1.358948, 42.623725], [4.072101, 1.356552, 27.255193], [4.072101, 1.356552, 34.935567], [4.072101, 1.356552, 42.615941], [1.358899, 4.074448, 27.262977], [1.358899, 4.074448, 34.943351], [1.358899, 4.074448, 42.623725], [4.074399, 4.072052, 27.255193], [4.074399, 4.072052, 34.935567], [4.074399, 4.072052, 42.615941], [5.425597, 5.430843, 21.498804], [5.425597, 5.430843, 29.179178], [5.425597, 5.430843, 36.859552], [5.425597, 5.430843, 44.539926], [2.720903, 2.715343, 29.179178], [2.720903, 2.715343, 36.859552], [2.720903, 2.715343, 44.539926], [0.0, 0.0, 23.418898], [0.0, 0.0, 31.099272], [0.0, 0.0, 38.779646], [2.7155, 2.7155, 23.418898], [2.7155, 2.7155, 31.099272], [2.7155, 2.7155, 38.779646], [2.7155, 2.7155, 0.0], [0.0, 0.0, 27.259085], [0.0, 0.0, 34.939459], [0.0, 0.0, 42.619833], [2.7155, 2.7155, 27.259085], [2.7155, 2.7155, 34.939459], [2.7155, 2.7155, 42.619833], [2.71543, 0.000475, 25.338991], [2.71543, 0.000475, 33.019365], [2.71543, 0.000475, 40.699739], [7e-05, 2.715975, 25.338991], [7e-05, 2.715975, 33.019365], [7e-05, 2.715975, 40.699739], [2.71557, 5.430525, 21.498804], [2.71557, 5.430525, 29.179178], [2.71557, 5.430525, 36.859552], [2.71557, 5.430525, 44.539926], [5.43093, 2.715025, 29.179178], [5.43093, 2.715025, 36.859552], [5.43093, 2.715025, 44.539926]]}, "structure_after_relaxing_A": {"symbols": ["O", "O", "O", "O", "O", "O", "O", "O", "O", "O", "O", "O", "O", "O", "O", "O", "O", "O", "O", "O", "O", "O", "O", "O", "O", "O", "O", "O", "O", "O", "O", "O", "O", "Nb", "Nb", "Nb", "Nb", "Nb", "Nb", "Nb", "Nb", "Nb", "Nb", "Nb", "Na", "Na", "Na", "Na", "Na", "Na", "Na", "Na", "Na", "Na", "Na", "O", "O", "O", "O", "O", "O", "O", "O", "O", "O", "O", "O", "O", "O", "O", "O", "O", "O", "O", "O", "O", "O", "O", "O", "O", "O", "O", "O", "O", "O", "O", "O", "O", "O", "O", "O", "O", "O", "O", "Ge", "Ge", "Ge", "Ge", "Ge", "Ge", "Ge", "Ge", "Ge", "Ge", "Ge", "Ge", "Ge", "Pb", "Pb", "Pb", "Pb", "Pb", "Pb", "Pb", "Pb", "Pb", "Pb", "Pb", "Pb", "Pb"], "cell": [[5.431, 0.0, 0.0], [0.0, 5.431, 0.0], [0.0, 0.0, 46.46002]], "positions": [[1.385681, 1.402559, 46.381283], [1.092567, 1.620244, 7.555717], [1.081048, 1.603891, 15.380061], [3.808067, 1.095256, 8.079777], [3.759288, 1.040012, 15.849702], [1.381675, 4.055041, 46.37808], [1.622933, 4.335744, 7.555717], [1.618738, 4.316118, 15.40508], [4.338433, 3.810756, 8.079777], [4.365472, 3.764302, 15.886966], [0.24666, 0.020696, 1.983122], [0.354854, 0.086498, 9.772184], [0.267453, 0.112726, 17.593497], [2.474579, 2.749574, 1.949808], [2.360646, 2.801998, 9.772184], [2.421863, 2.741553, 17.590556], [1.078182, 1.588026, 4.15197], [1.092567, 1.620244, 11.988651], [1.024782, 1.705598, 19.744712], [3.755419, 1.016772, 3.705201], [3.808067, 1.095256, 11.46459], [3.801449, 1.124801, 19.361633], [1.620295, 4.310759, 4.154998], [1.622933, 4.335744, 11.988651], [1.66609, 4.405301, 19.588373], [4.392948, 3.738399, 3.704922], [4.338433, 3.810756, 11.46459], [4.329175, 3.843721, 19.387169], [5.058961, 5.320704, 5.881761], [5.076146, 5.344502, 13.681057], [3.049857, 2.617421, 5.866601], [3.070354, 2.629002, 13.681057], [2.850497, 2.752125, 21.541834], [-0.004729, 0.0115, 0.107662], [0.0, 0.0, 7.817747], [-0.036416, 0.08633, 15.626551], [2.7155, 2.7155, 7.817747], [2.743089, 2.793978, 15.629799], [-0.05262, 0.088805, 3.975727], [0.0, 0.0, 11.72662], [-0.001613, -0.059068, 19.544865], [2.749053, 2.810896, 3.876957], [2.7155, 2.7155, 11.72662], [2.647154, 2.655805, 19.555279], [2.667856, 5.444012, 1.869063], [2.720025, 5.284449, 9.772184], [2.678864, 5.337491, 17.594327], [5.468047, 2.722745, 1.870686], [5.426475, 2.568949, 9.772184], [5.434897, 2.607922, 17.631567], [2.681893, 0.184493, 5.855618], [2.710975, 0.146551, 13.681057], [0.017163, 2.886994, 5.857322], [0.004525, 2.862051, 13.681057], [-0.030534, 2.703642, 21.734087], [1.371086, 1.353188, 23.361913], [1.356601, 1.358948, 31.09538], [1.356991, 1.36044, 38.757502], [4.089144, 1.363983, 23.458401], [4.072101, 1.356552, 31.103164], [4.074854, 1.361047, 38.788682], [4.034395, 1.409064, 0.150119], [1.360206, 4.066161, 23.382462], [1.358899, 4.074448, 31.09538], [1.357439, 4.077037, 38.757547], [4.058751, 4.096445, 23.492369], [4.074399, 4.072052, 31.103164], [4.073463, 4.077926, 38.788751], [4.029451, 4.056384, 0.145999], [0.046962, 0.011933, 25.352987], [0.005403, 0.000157, 33.019365], [0.036932, 0.007628, 40.681255], [2.678801, 2.704697, 25.352803], [2.710097, 2.715657, 33.019365], [2.679361, 2.723117, 40.683151], [1.360019, 1.359121, 27.293795], [1.356601, 1.358948, 34.943351], [1.359054, 1.368461, 42.645633], [4.076284, 1.356274, 27.253614], [4.072101, 1.356552, 34.935567], [4.075254, 1.367876, 42.55631], [1.363343, 4.074374, 27.283601], [1.358899, 4.074448, 34.943351], [1.362019, 4.084199, 42.646084], [4.077184, 4.073101, 27.244092], [4.074399, 4.072052, 34.935567], [4.074121, 4.081529, 42.556619], [5.360279, 5.379308, 21.540893], [5.417724, 5.427525, 29.184579], [5.425597, 5.430843, 36.859552], [5.360481, 5.444105, 44.46532], [2.732712, 2.718485, 29.184483], [2.720903, 2.715343, 36.859552], [2.811051, 2.729415, 44.509775], [0.001005, -0.002658, 23.432621], [0.0, 0.0, 31.099272], [0.003991, 0.002129, 38.766745], [2.729307, 2.71241, 23.431833], [2.7155, 2.7155, 31.099272], [2.712713, 2.717629, 38.773726], [2.695219, 2.728068, 0.095453], [0.009063, 0.000611, 27.266695], [0.0, 0.0, 34.939459], [-0.010321, 0.006495, 42.58544], [2.715713, 2.713619, 27.26646], [2.7155, 2.7155, 34.939459], [2.726086, 2.721584, 42.614392], [2.727193, -0.003852, 25.378095], [2.71543, 0.000475, 33.019365], [2.717313, 0.001132, 40.674658], [0.006439, 2.71241, 25.326685], [7e-05, 2.715975, 33.019365], [0.001628, 2.716931, 40.67391], [2.715239, 5.411783, 21.7224], [2.719333, 5.430231, 29.185904], [2.71557, 5.430525, 36.859552], [2.695467, 5.434061, 44.477668], [5.432198, 2.715671, 29.178019], [5.43093, 2.715025, 36.859552], [5.42899, 2.720105, 44.475575]]}}, "run_times": ["r²SCAN relaxation of a strained layer in the DFT code, 4 runs (20 atoms): 36 to 44 s each on 16 vCPUs (AMD EPYC, Intel Xeon).", "r²SCAN bands and permittivity of a strained layer in the DFT code, 2 runs (20 atoms): 84 to 95 s each on 16 vCPUs (AMD EPYC, Intel Xeon).", "r²SCAN, HSE06, dielectric-dependent hybrid and spin–orbit levels of a strained layer in the DFT code, 2 runs (20 atoms): 175 to 210 s each on 16 vCPUs (Intel Xeon).", "r²SCAN relaxation of the superlattice (120 atoms): 382 s on 16 vCPUs (Intel Xeon)."]}